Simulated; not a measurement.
{"formula": "TiIr3Ga2", "space_group": "Cmmm", "property": "relaxed structure and formation energy", "method": {"name": "r²SCAN", "program": "our DFT code", "known_error": "On alloys and other crystals with few anions or none in our tests, it missed measured formation enthalpies by 0.05 eV per atom and volumes by 1.5% on average. Its competing phases and elements may have used any of our builds. Put on one zero, their energies agreed within 0.13 meV per atom in nine of ten, but about one magnetic run in fifty ended in another state."}, "notes": ["A learned potential took the relaxation's first steps, and DFT finished it. No distortion of lower symmetry was looked for, except any that an order of spins or orbitals brings, so the crystal may be unstable against one.", "The values with spin–orbit coupling rest on a further run, with no atom moved and the spins started along c. All the others leave it out. In our tests on six compounds, our DFT code and VASP differed by 0.01 eV per atom on average in the coupling's effect on the formation energy.", "The hull is built from a list of measured and predicted phases of these elements, in the same method. Most of those were relaxed by a learned potential and then loosely by DFT, which in a few left the potential's cell as it was.", "In our tests the cohesive energies of 22 transition metals missed by 0.4 eV per atom on average, and a compound carries its elements' errors in proportion.", "The states at the Fermi level are averaged over about 0.1 eV.", "A label such as Ir1 counts that element's sites, in the structure's order.", "The formation energy is relative to ω-Ti (lower in r²SCAN than its usual form), fcc Ir and α-Ga.", "Our list of phases has no other structure of this formula, so none was compared."], "caution": "Some of these results are doubtful; see the notes after them.", "values": {"formation_energy_eV_per_atom": -0.651, "energy_above_hull_meV_per_atom": 89, "cohesive_energy_eV_per_atom": 5.94, "band_gap_eV": 0.0, "states_at_fermi_level_per_eV_per_atom": 0.35, "unenhanced_sommerfeld_coefficient_mJ_per_K2_per_mol_of_atoms": 0.83, "density_g_per_cm3": 14.83, "volume_Å3_per_atom": 14.26, "magnetic_order": "ferromagnetic", "kind_of_order_is_decided_in_this_method": false, "net_moment_μB_per_formula_unit": 0.98, "formation_energy_with_spin_orbit_eV_per_atom": -0.626, "band_gap_with_spin_orbit_eV": 0.0, "states_at_fermi_level_with_spin_orbit_per_eV_per_atom": 0.55, "dimensions_of_bonding": 3, "is_polar": false, "nearest_neighbours_Å": {"Ir–Ga": 2.62, "Ti–Ir": 2.63}, "neighbours": {"Ti": "8 Ir (2 at 2.63, 4 at 2.65 and 2 at 2.68 Å), 4 Ga (2 at 2.93 and 2 at 3.09 Å) and 2 Ti at 3.19 Å", "Ir1": "2 Ti at 2.63 Å, 6 Ga (2 at 2.63, 2 at 2.65 and 2 at 2.66 Å) and 2 Ir at 2.87 and 2.98 Å", "Ir2": "5 Ga (1 at 2.62, 2 at 2.65 and 2 at 2.66 Å), 3 Ti (2 at 2.65 and 1 at 2.68 Å) and 6 Ir at 2.92 to 3.13 Å", "Ga1": "8 Ir at 2.66 Å, 2 Ga at 2.92 Å and 4 Ti at 3.09 Å", "Ga2": "8 Ir (4 at 2.63 and 4 at 2.66 Å) and 2 Ga at 2.92 Å", "Ga3": "8 Ir (2 at 2.62 and 6 at 2.65 Å), 2 Ti at 2.93 Å and 4 Ga (2 at 3.10 and 2 at 3.13 Å)"}, "lowest_mixture_of_other_formulas": [{"formula": "Ir2TiGa", "space_group": "I4/mmm", "share_of_atoms": 0.5, "formation_energy_eV_per_atom": -0.874, "structure_is_from": "OQMD"}, {"formula": "Ir3Ga5", "space_group": "P-4n2", "share_of_atoms": 0.333, "formation_energy_eV_per_atom": -0.517, "structure_is_from": "the Materials Project"}, {"formula": "TiIr3", "space_group": "Pm-3m", "share_of_atoms": 0.167, "formation_energy_eV_per_atom": -0.782, "structure_is_from": "the Materials Project"}], "energy_above_that_mixture_meV_per_atom": 89}, "structure": {"cell": {"a": 4.415, "b": 13.248, "c": 5.85}, "sites": [["Ti", "4i", 0, 0.1633, 0], ["Ir", "4k", 0, 0, 0.2546], ["Ir", "8n", 0, 0.3323, 0.2503], ["Ga", "2b", 0.5, 0, 0], ["Ga", "2c", 0.5, 0, 0.5], ["Ga", "4j", 0, 0.168, 0.5]], "relaxed_in": "r²SCAN", "before_relaxation": {"source": "a calculated one from the Alexandria database", "space_group": "Cmmm", "cell": {"a": 4.446, "b": 13.479, "c": 5.864}, "sites": [["Ti", "4i", 0, 0.1626, 0], ["Ir", "4k", 0, 0, 0.2546], ["Ir", "8n", 0, 0.3283, 0.2502], ["Ga", "2b", 0.5, 0, 0], ["Ga", "2c", 0.5, 0, 0.5], ["Ga", "4j", 0, 0.166, 0.5]]}}, "notes_on_the_results": {"notes": ["The magnetic order is undecided, since the lowest states are too close to rank with confidence. DFT often gives a metal weak moments that the real one lacks, so this one's may not be real.", "Spin–orbit coupling's change in the states at the Fermi level is so large that it may come from a sharp peak in the density of states, and is then unreliable.", "Spin–orbit coupling takes its largest spin moment from 0.28 to 0.17 μB."]}, "run_times": {"relaxation_and_ground_state": ["The learned potential PET-MAD, first guess at the structure, which DFT may not use (12 atoms): 15 s on 4 vCPUs (AMD EPYC).", "Our DFT code, r²SCAN single point, 7 runs (12 atoms): from 15 s (48 k-points, spin-polarised) to 63 s (200 k-points, spin-polarised, light settings) on 4 vCPUs (Intel Xeon), summing to 3.8 min.", "Our DFT code, r²SCAN single point, 13 runs (spin-polarised): from 13 s (24 atoms, 96 k-points, light settings) to 2.2 min (24 atoms, 288 k-points) on 16 vCPUs, summing to 8.3 min.", "Our DFT code, r²SCAN relaxation, 2 runs (12 atoms, spin-polarised): 26 s (216 k-points, 5 steps) and 2.8 min (576 k-points, 9 steps) on 16 vCPUs (Intel Xeon).", "Our DFT code, r²SCAN single point, 13 runs (24 atoms, spin-polarised, light settings): from 33 s to 94 s (both of those: 96 k-points) on 16 vCPUs, summing to 13 min.", "Our DFT code, r²SCAN single point with band energies (12 atoms, 576 k-points, bands at 238 k-points, spin-polarised): 48 s on 16 vCPUs (Intel Xeon).", "Our DFT code, r²SCAN single point with density of states (12 atoms, 135 k-points, 1,080-point k-mesh for the density of states, spin-polarised): 21 s on 16 vCPUs (Intel Xeon).", "Our DFT code, r²SCAN+SOC single point with density of states (12 atoms, 135 k-points, 1,080-point k-mesh for the density of states): 75 s on 16 vCPUs (Intel Xeon).", "Together these used 7.6 vCPU-hours."]}}